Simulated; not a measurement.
{"title": "The residual resistivity of amorphous W72Si18N10", "composition, at.%": {"W": 72.1, "Si": 17.9, "N": 10.0}, "series": ["The residual resistivity of amorphous W–Si–N with W:Si about 4:1", "The residual resistivity of amorphous W–Si–N with about 10 at.% N"], "method": "The Kubo–Greenwood formula, summed by our own script on the levels and velocities of plane-wave PAW DFT in VASP 6.6.1, in r²SCAN, PBEsol and LDA, all on structures that PBEsol relaxed at 520 eV on 2×2×2 k-points. Each method has one self-consistent run on each cell, on 8 other inequivalent k-points, at 400 eV, with a Gaussian smearing of 0.1 eV and the PBE PAW datasets N, Si and W. The runs have no spin, and no moments were tried. A periodic cell conducts perfectly by itself, so each one's conductivity, as a mean over directions, was summed with an added scattering rate η of 0.1 to 0.5 eV (a Lorentzian's half width), and fitted to 1/(ρ + aη) + cη. The result is the cells' mean ρ, and the extrapolation is our own. The atoms are at rest, so it leaves out phonons, as well as grain boundaries, surfaces, spin–orbit coupling and localisation beyond the cell.", "structures found by": "Three glasses of 140 atoms in a cube were quenched on the learned potential PET-MAD-XS, which has no spin, with every mass set to 40 u. Each random packing was held at 4200 K for 4 ps, cooled to 1260 K at a fixed volume, in 20 ps, and then further at zero pressure. The learned potential PET-MAD relaxed its atoms, and PBEsol then relaxed those and its volume. That is a far faster quench than any real one, and a deposited film may be less dense, differently ordered, partly crystalline or of several phases.", "our tests": "We haven't tested the size of the glass's cell, or the speed of its quench.", "lab check": "This method missed its lab check on glasses. r²SCAN (or PBEsol, for one with moments) was off by a factor of 1.5 on average, where our limit for passing is 1.35, against the measured resistivities of 14 amorphous alloys of transition metals with Si, Al or N. It was too low for 12 of them, and sevenfold too low for the richest in Si. It also put two of Ti with Si in the wrong order, among three pairs that differ only in composition. All were of two elements, only one had N, and none had Cu, Ru, Rh, Ir, B, C, O or two transition metals.", "doubts": ["Some of these results are doubtful; see the notes after them."], "results": {"r²SCAN": {"the residual resistivity, in µΩ·cm": 164, "the same from each cell alone, µΩ·cm": [165, 163, 165], "the same from η of 0.2 to 0.6 eV, µΩ·cm": 163, "states at the Fermi level, per eV and atom": 0.53}, "PBEsol": {"the residual resistivity, in µΩ·cm": 156, "the same from each cell alone, µΩ·cm": [157, 155, 158], "the same from η of 0.2 to 0.6 eV, µΩ·cm": 155, "states at the Fermi level, per eV and atom": 0.57}, "LDA": {"the residual resistivity, in µΩ·cm": 154, "the same from each cell alone, µΩ·cm": [155, 153, 155], "the same from η of 0.2 to 0.6 eV, µΩ·cm": 153, "states at the Fermi level, per eV and atom": 0.58}}, "the methods' range, as % of their mean": 6, "each element's rough share of the states at the Fermi level within the atoms' spheres, in r²SCAN, %": {"W": 96, "Si": 2, "N": 2}, "the relaxed cells, in PBEsol": {"density, g/cm³": 16.0, "shortest and typical distance from an atom of the first element to the nearest of the second, Å": {"N–N": [2.5, 3.07], "N–Si": [1.77, 3.02], "N–W": [1.94, 2.02], "Si–Si": [2.29, 2.7], "Si–W": [2.36, 2.47], "W–W": [2.5, 2.64]}}, "the first cell": {"vectors, Å": [[12.625, 0.0, 0.0], [0.0, 12.625, 0.0], [0.0, 0.0, 12.625]], "atoms, Å": [["N", 7.53, 11.26, 8.38], ["N", 9.88, 10.28, 11.35], ["N", 7.08, 4.57, 9.15], ["N", 9.82, 7.37, 8.81], ["N", 7.37, 11.63, 3.58], ["N", 2.51, 2.41, 1.28], ["N", 1.68, 8.92, 8.12], ["N", 7.29, 6.3, 1.41], ["N", 1.6, 8.78, 5.49], ["N", 6.6, 7.16, 11.46], ["N", 0.87, 9.32, 0.4], ["N", 4.02, 11.89, 8.4], ["N", 10.2, 4.68, 3.38], ["N", 12.55, 4.55, 4.93], ["Si", 6.65, 2.83, 11.87], ["Si", 0.39, 12.01, 8.54], ["Si", 4.74, 5.0, 0.21], ["Si", 6.62, 2.15, 2.76], ["Si", 12.06, 0.23, 12.48], ["Si", 5.34, 10.17, 1.63], ["Si", 7.14, 11.98, 6.66], ["Si", 7.74, 0.28, 11.08], ["Si", 4.69, 10.24, 11.24], ["Si", 4.89, 4.41, 2.68], ["Si", 0.47, 10.15, 3.21], ["Si", 2.51, 6.72, 12.17], ["Si", 12.41, 0.26, 6.21], ["Si", 4.82, 8.29, 5.6], ["Si", 6.12, 1.28, 4.97], ["Si", 3.84, 8.39, 0.69], ["Si", 1.31, 2.01, 4.32], ["Si", 6.5, 7.99, 7.46], ["Si", 3.06, 1.88, 6.32], ["Si", 11.08, 1.38, 3.77], ["Si", 9.24, 3.11, 5.53], ["Si", 5.72, 9.38, 9.27], ["Si", 3.26, 5.53, 7.27], ["Si", 2.3, 8.07, 3.85], ["Si", 9.02, 2.8, 9.2], ["W", 3.1, 10.12, 5.37], ["W", 12.19, 3.13, 12.34], ["W", 11.04, 6.51, 3.18], ["W", 0.41, 5.6, 1.13], ["W", 3.22, 6.27, 1.97], ["W", 4.13, 2.63, 4.2], ["W", 8.28, 10.4, 10.08], ["W", 10.97, 8.54, 7.32], ["W", 8.33, 9.68, 7.29], ["W", 6.06, 6.05, 5.88], ["W", 9.5, 11.76, 0.34], ["W", 10.96, 5.68, 11.56], ["W", 8.98, 3.09, 2.95], ["W", 6.17, 2.59, 9.18], ["W", 7.74, 9.94, 2.42], ["W", 6.81, 3.82, 4.56], ["W", 10.03, 1.36, 11.11], ["W", 9.79, 8.33, 4.9], ["W", 1.26, 11.31, 1.07], ["W", 0.05, 1.19, 10.26], ["W", 3.27, 10.7, 2.89], ["W", 1.88, 7.49, 9.59], ["W", 9.07, 5.47, 9.57], ["W", 0.05, 9.54, 9.41], ["W", 1.17, 12.17, 4.23], ["W", 1.0, 5.92, 3.9], ["W", 7.65, 7.81, 9.83], ["W", 7.55, 1.84, 6.88], ["W", 2.14, 1.24, 12.26], ["W", 8.63, 0.3, 8.78], ["W", 6.29, 6.33, 3.18], ["W", 10.28, 8.33, 10.56], ["W", 3.0, 0.75, 2.5], ["W", 8.43, 6.43, 12.28], ["W", 10.69, 11.15, 7.56], ["W", 11.79, 6.58, 9.04], ["W", 1.02, 1.93, 7.84], ["W", 8.77, 6.88, 7.07], ["W", 12.35, 8.34, 4.74], ["W", 0.53, 8.06, 1.94], ["W", 7.74, 4.37, 7.26], ["W", 11.87, 2.89, 5.87], ["W", 6.42, 5.15, 10.93], ["W", 5.01, 10.55, 7.05], ["W", 10.21, 4.71, 1.24], ["W", 2.42, 12.24, 7.01], ["W", 2.38, 9.36, 11.6], ["W", 7.82, 1.26, 0.75], ["W", 7.16, 4.23, 1.29], ["W", 0.65, 10.16, 6.77], ["W", 3.98, 12.6, 4.85], ["W", 11.0, 1.29, 8.2], ["W", 0.78, 5.34, 10.88], ["W", 2.39, 4.1, 0.05], ["W", 11.31, 10.93, 4.88], ["W", 0.91, 4.78, 8.13], ["W", 11.58, 11.96, 2.19], ["W", 7.27, 8.26, 4.9], ["W", 10.73, 7.53, 0.74], ["W", 5.1, 0.83, 7.43], ["W", 5.84, 12.49, 2.42], ["W", 3.53, 3.21, 8.42], ["W", 10.44, 4.3, 7.49], ["W", 1.72, 3.06, 10.23], ["W", 0.5, 1.52, 1.92], ["W", 5.28, 0.69, 11.75], ["W", 3.19, 0.65, 9.77], ["W", 3.73, 11.77, 0.39], ["W", 0.14, 7.77, 11.69], ["W", 3.61, 5.9, 4.66], ["W", 4.73, 7.65, 10.75], ["W", 10.41, 9.6, 2.51], ["W", 5.88, 11.86, 9.55], ["W", 8.69, 9.2, 0.05], ["W", 3.37, 5.39, 10.09], ["W", 2.3, 3.82, 2.77], ["W", 12.03, 3.69, 3.04], ["W", 1.9, 4.01, 5.73], ["W", 6.34, 8.0, 0.72], ["W", 11.71, 10.15, 12.39], ["W", 4.7, 2.37, 1.13], ["W", 4.3, 3.06, 11.03], ["W", 8.64, 7.44, 2.46], ["W", 11.42, 3.63, 9.86], ["W", 6.74, 11.05, 12.44], ["W", 8.68, 10.81, 5.02], ["W", 11.56, 6.08, 6.05], ["W", 9.03, 3.68, 11.76], ["W", 5.11, 3.57, 6.5], ["W", 10.46, 1.78, 1.21], ["W", 4.69, 8.36, 3.16], ["W", 9.74, 0.58, 5.84], ["W", 1.28, 7.24, 6.87], ["W", 8.8, 5.64, 4.66], ["W", 5.52, 5.75, 8.48], ["W", 5.81, 10.57, 4.43], ["W", 1.21, 11.61, 10.95], ["W", 10.94, 11.65, 10.22], ["W", 3.98, 7.87, 7.92], ["W", 9.05, 12.59, 2.91], ["W", 2.86, 10.29, 9.09]]}, "notes_on_the_results": {"doubts": ["Its Si atoms have on average 0.1 N within 2.2 Å. So fast a quench keeps much of the melt's chemical order, and a real film may have more such bonds, and another resistivity."]}, "run_times": ["melting and quenching, on the learned potential PET-MAD-XS, 3 runs (140 atoms): 734 to 1,080 s each on 4 vCPUs (AMD EPYC, Intel Xeon).", "relaxations with the learned potential PET-MAD, and not DFT, 3 runs (140 atoms): 21 to 28 s each on 4 vCPUs (Intel Xeon).", "PBEsol relaxation, in VASP, 4 runs (140 atoms): 1,282 to 2,644 s each on 32 vCPUs (AMD EPYC, Intel Xeon).", "r²SCAN single point with optical matrix elements, in VASP, 3 runs (140 atoms): 1,146 to 1,473 s each on 32 vCPUs (AMD EPYC).", "PBEsol single point with optical matrix elements, in VASP, 3 runs (140 atoms): 846 to 957 s each on 32 vCPUs (AMD EPYC, Intel Xeon).", "LDA single point with optical matrix elements, in VASP, 3 runs (140 atoms): 644 to 1,205 s each on 32 vCPUs (AMD EPYC, Intel Xeon)."]}